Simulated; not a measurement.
{"formula": "C15H26Br2N2Zn", "space_group": "P1", "property": "band gap under pressure", "method": {"name": "r²SCAN+rVV10, from cells of slightly less and more volume with the shape and atoms relaxed, at 0 K", "program": "dft", "known_error": "In our tests of r²SCAN on nine mostly stiff crystals without moments, the gap's dE/d ln V was on average 1.0 eV from the measured one and its dE/dP 7 meV per GPa, though a soft crystal's error per GPa can be many times that."}, "notes": ["Its molecules, chains or layers are only weakly bound to one another, so the modulus, and any slope per GPa, is rough.", "The remaining notes are on the crystal's structure and ground state.", "In a crystal of molecules, the gap in r²SCAN+rVV10 was typically 35 to 45% narrower than by G₀W₀ in our tests."], "caution": "Some of these results are doubtful; see the notes after them.", "structure": {"cell": {"a": 7.313, "b": 7.52, "c": 8.991, "alpha": 97.41, "beta": 112.58, "gamma": 110.78}, "sites": [["N", "1a", -0.006, 0.0045, -0.0025], ["N", "1a", 0.1355, 0.7966, 0.8013], ["H", "1a", 0.0083, 0.2865, 0.0056], ["H", "1a", 0.0438, 0.5039, 0.814], ["H", "1a", 0.0384, 0.6211, 0.397], ["H", "1a", 0.1289, 0.7241, 0.2295], ["H", "1a", 0.1199, 0.9841, 0.3306], ["H", "1a", 0.1469, 0.3075, 0.4578], ["H", "1a", 0.2197, 0.6077, 0.1092], ["H", "1a", 0.2532, 0.4172, 0.3289], ["H", "1a", 0.2639, 0.6438, 0.688], ["H", "1a", 0.3172, 0.8874, 0.67], ["H", "1a", 0.3239, 0.2097, 0.1309], ["H", "1a", 0.3913, 0.166, 0.4119], ["H", "1a", 0.4211, 0.7851, 0.9721], ["H", "1a", 0.45, 0.0274, 0.9613], ["H", "1a", 0.4675, 0.9718, 0.2313], ["H", "1a", 0.6483, 0.3782, 0.641], ["H", "1a", 0.6573, 0.4203, 0.3661], ["H", "1a", 0.6771, 0.614, 0.6173], ["H", "1a", 0.6864, 0.7573, 0.8555], ["H", "1a", 0.7396, 0.0915, 0.9148], ["H", "1a", 0.796, 0.7914, 0.0748], ["H", "1a", 0.7977, 0.0718, 0.2068], ["H", "1a", 0.8087, 0.5035, 0.9462], ["H", "1a", 0.8583, 0.3529, 0.4925], ["H", "1a", 0.8465, 0.3138, 0.1943], ["H", "1a", 0.9275, 0.7701, 0.4629], ["Zn", "1a", 0.0258, 0.014, 0.7778], ["C", "1a", 0.1502, 0.7139, 0.1157], ["C", "1a", 0.1426, 0.2767, 0.3341], ["C", "1a", 0.1915, 0.7491, 0.6635], ["C", "1a", 0.2188, 0.0706, 0.1416], ["C", "1a", 0.2233, 0.1184, 0.3139], ["C", "1a", 0.3058, 0.9159, 0.121], ["C", "1a", 0.342, 0.8859, 0.9651], ["C", "1a", 0.7593, 0.5162, 0.6344], ["C", "1a", 0.8072, 0.4733, 0.4863], ["C", "1a", 0.8385, 0.7972, 0.9705], ["C", "1a", 0.9052, 0.1502, 0.0204], ["C", "1a", 0.9094, 0.2019, 0.1913], ["C", "1a", 0.9323, 0.6464, 0.957], ["C", "1a", 0.9695, 0.6091, 0.8016], ["C", "1a", 0.9886, 0.6588, 0.492], ["Br", "1a", 0.334, 0.3133, 0.8303], ["Br", "1a", 0.6869, 0.968, 0.5618]], "relaxed_in": "r²SCAN+rVV10", "starting_structure": "a measured one from the Crystallography Open Database"}, "values": {"gap_slope_with_pressure_meV_per_GPa": 104, "gap_slope_with_log_volume_eV": -1.28, "least_direct_gap_slope_with_log_volume_eV": -0.95, "hydrostatic_bulk_modulus_GPa": 12.3}, "ground_state": {"method": "r²SCAN+rVV10", "program": "dft", "energy_above_hull_meV_per_atom": 91, "band_gap_eV": 5.02, "magnetic_order": "none"}, "notes_on_the_results": {"notes": ["With 2% less and more volume (steps of 0.02 in ln V), and the shape and atoms relaxed, the pressure changes by +0.27 and −0.22 GPa, which is a bulk modulus of 12.3 GPa. Each 1% of volume changes a by 0.28%, b by 0.36% and c by 0.36%, and the angles too.", "The r²SCAN+rVV10 gap changes by +26 meV when squeezed and by −25 meV when stretched, so dE/d ln V is −1.28 eV and dE/dP is 104.4 meV per GPa.", "The least direct gap changes by +20 meV when squeezed and by −18 meV when stretched, so its dE/d ln V is −0.95 eV and its dE/dP is 77.4 meV per GPa.", "A slope of under 1 eV in the volume is within the method's error, so even its sign is unsure.", "The remaining notes are on the crystal's structure and ground state.", "Its volume ends 6% smaller than in the measured structure from which it began. The calculation leaves out thermal and zero-point expansion."]}, "run_times": {"this_property": ["r²SCAN+rVV10 relaxation in a fixed cell, 11 runs (46 atoms, 100 k-points): from 45 s (1 step) to 2.9 min (6 steps) on 16 vCPUs (Intel Xeon), summing to 17 min.", "r²SCAN+rVV10 single point with band energies, 3 runs (46 atoms, bands at 49 k-points): from 22 s (36 k-points) to 26 s (3×3×3 k-mesh) on 16 vCPUs (Intel Xeon), summing to 70 s.", "Together these used 4.9 vCPU-hours."]}}